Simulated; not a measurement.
{"property": "how strain changes a hop's barrier", "host": "3C-SiC", "formula": "SiC", "defect": "N on a site of Si paired with a vacancy of Si", "symbol": "N_Si–v_Si", "method": "Plane-wave PAW DFT, in a supercell of 256 sites with one k-point away from Γ, Gaussian smearing of 0.01 eV and no symmetry, at 0 K and without vibrations, dispersion or spin–orbit coupling. The starts are the lowest form and the highest saddle of the lowest path for long-range travel that a search with elastic bands had found in r²SCAN, without strain and with an older build. That path keeps the vacancy within 4.4 Å of the guest. r²SCAN relaxed the atoms to 0.005 eV/Å without strain, and to 0.01 at each strain of the series. The saddle, to twice those forces, came from a minimum-mode search that tested its curvature and order once but not its ends, and was mostly followed by relaxations across that mode and our own Newton steps along it. HSE06 and PBEsol each moved the atoms again, without strain. Each method has its own lattice and elastic constants, and its cutoff's middle is 570 eV in r²SCAN, 510 eV in HSE06 and 510 eV in PBEsol. Each relaxed cell was searched for lower electronic states, with an open shell's net spin held. A strained one starts from the unstrained structure and magnetic order, so another form may come lower under strain. Dipoles come from the stress less the perfect supercell's, averaged over the defect's own symmetry. Charged formation energies have Kumagai and Oba's correction, with r²SCAN's static permittivity and its slope in the strain. Their dipoles take the band edge's own slope, in place of the program's estimated offset. A barrier is a plain difference of energies.", "known_error": "This kind missed its check against measurements. The main methods missed five measured migration volumes, all small, by 93% of their mean size on average. Only one was in a host with a gap, germanium, where r²SCAN has the right sign but over twice the size. No saddle's anisotropy was checked. A migration volume can depend on the supercell's size, mostly in oxides and Ge. In r²SCAN a larger supercell changed 13 of 77 migration volumes by over 10% and 0.5 Å³, with a median of 19% among those. Ten of them were among the 32 in oxides, and two among the five in Ge.", "definitions": "Strain and stress are positive in tension. The conventional cell's a lies along x and its b in the plane of x and y, and tensors are listed as xx, yy, zz, yz, xz and xy. The elastic dipole is minus the formation energy's slope in the strain, with the atoms' chemical potentials fixed. The relaxation volume is that energy's slope in the pressure, where 1 Å³ is 6.24 meV/GPa. It's the crystal's change of volume at a fixed number of sites. An atom's listed neighbours are only its nearest, and may leave out bonds that are over about a tenth longer. So these volumes and the series leave out the new site that a vacancy's atom may take elsewhere, which its formation volume and enthalpy would include. A charged defect's values depend on where its electrons go, and have the Fermi level tied to the valence band's top unless they name the conduction band. Where a strain splits either edge, dipoles and slopes take its mean. The barrier is the saddle's energy over the lowest form's, which needn't lie beside it, and leaves out the defect's formation. The migration dipole is the saddle's less the mean over the lowest form's orientations, and a positive migration volume means that pressure raises the barrier. Under biaxial strain the crystal is a film on the named plane with a free face, and under uniaxial stress a bar along the named direction with free sides, both by linear elasticity. Slopes are for the printed orientation under each equivalent plane or direction. The series takes at each sign the one that lowers the energy most, as if the defect could turn, and does so for the form and the saddle separately, so it gives the easiest copy of this hop, which needn't be enough for long-range travel. The barrier's slopes hold only while a strain splits the lowest form's orientations by less than kT.", "notes": ["Another form lay within 0.15 eV of the lowest, and could fall below it under strain.", "This charge needn't be the stable one at a given Fermi level."], "host_crystal": {"space_group": "F-43m", "a_b_c_Å": {"r²SCAN": [4.357, 4.357, 4.357], "HSE06": [4.349, 4.349, 4.349], "PBEsol": [4.356, 4.356, 4.356]}, "volume_per_atom_Å3": {"r²SCAN": 10.34, "HSE06": 10.28, "PBEsol": 10.34}, "bulk_modulus_GPa": {"r²SCAN": 226, "HSE06": 232, "PBEsol": 221}, "elastic_constants_in_r²SCAN_GPa": {"C11": 413, "C12": 133, "C44": 260}, "band_gap_eV": {"r²SCAN": 1.72, "HSE06": 2.22, "PBEsol": 1.24}, "gap_under_pressure_meV_per_GPa": {"r²SCAN": -2.8, "HSE06": -2.6, "PBEsol": -4.0}}, "lowest_form": {"charge": -1, "net_spin_μB": 2, "structure_in_r²SCAN": {"point_group_within_0.04_Å": "m", "in_words": "One N has 1 C at 1.58 Å and 2 Si at 1.81 Å, and lies 0.38 Å from a site of C, which in the perfect crystal has 4 neighbours at a mean 1.89 Å. One C has 1 N at 1.58 Å and 3 C at 1.65 to 1.69 Å, and lies on a site of Si, which in the perfect crystal has 4 neighbours at a mean 1.89 Å. A site of Si, which in the perfect crystal has 4 neighbours at a mean 1.89 Å, is empty, with 3 C at 2.02 to 2.03 Å and 1 N at 2.20 Å from its middle. The largest moments, in μB, are 0.45 on C, 0.45 on C and 0.38 on C.", "nearest_atoms_Å": ["N 0.17 0.17 0.70", "C 1.02 1.02 -0.32", "C 2.00 2.00 0.60", "C 1.95 0.03 -1.32", "C 0.03 1.95 -1.32", "Si 0.99 -1.09 1.71", "Si -1.09 0.99 1.71", "C -2.37 -2.37 0.75", "C -0.04 -2.38 -1.55", "C -2.38 -0.04 -1.55"]}, "Bader_charges_and_volumes_in_r²SCAN": "N -1.85 e and 14.6 Å³; C +0.32 e and 6.6 Å³; the perfect host's C -2.89 e and 16.5 Å³; the perfect host's Si +2.89 e and 4.2 Å³", "elastic_dipole_eV": {"r²SCAN": [-12.2, -12.2, -17.8, 3.5, 3.5, 6.0], "HSE06": [-12.9, -12.9, -18.7, 3.8, 3.8, 6.1], "PBEsol": [-13.0, -13.0, -18.2, 3.5, 3.5, 5.8]}, "relaxation_volume_Å3": {"r²SCAN": -10.0, "HSE06": -10.3, "PBEsol": -10.6}, "relaxation_volume_with_the_Fermi_level_at_the_conduction_band_Å3": {"r²SCAN": -9.5, "HSE06": -9.8, "PBEsol": -10.0}}, "saddle": {"charge": -1, "net_spin_μB": 2, "structure_in_r²SCAN": {"point_group_within_0.04_Å": "1", "in_words": "One N lies between the sites, with 1 C at 1.46 Å and 1 Si at 1.73 Å. One C has 1 N at 1.46 Å, 1 C at 1.50 Å and 2 Si at 1.84 to 1.94 Å, and lies 0.51 Å from a site of C, which in the perfect crystal has 4 neighbours at a mean 1.89 Å. One C has 3 C at 1.50 to 1.60 Å, and lies 0.58 Å from a site of Si, which in the perfect crystal has 4 neighbours at a mean 1.89 Å. A site of Si, which in the perfect crystal has 4 neighbours at a mean 1.89 Å, is empty, with 3 C at 1.99 to 2.12 Å from its middle. A site of C, which in the perfect crystal has 4 neighbours at a mean 1.89 Å, is empty, with 2 Si at 1.73 to 1.75 Å and 1 C at 2.46 Å from its middle. The host's other largest moves are C by 0.31 Å. The largest moments, in μB, are 0.49 on C, 0.41 on C and 0.37 on C.", "nearest_atoms_Å": ["C 1.36 0.70 -0.10", "C 0.33 1.57 -0.74", "N -0.40 0.33 -0.55", "C 2.02 1.32 1.14", "C 2.04 -0.53 -0.88", "Si -1.07 0.18 2.33", "Si -1.27 0.05 -2.01", "Si 0.83 -1.72 2.36", "Si 1.06 2.55 -2.11", "Si -1.08 2.51 0.22", "C -0.05 -2.98 -1.02", "C -2.36 -3.01 1.30", "C -2.56 -0.79 -1.08"]}, "Bader_charges_and_volumes_in_r²SCAN": "N -1.37 e and 12.1 Å³; C -1.12 e and 10.6 Å³; C +0.04 e and 7.4 Å³", "elastic_dipole_eV": {"r²SCAN": [-2.7, -4.8, 4.2, 0.7, -2.9, 21.1], "HSE06": [-3.2, -5.4, 4.3, 0.5, -2.5, 22.1], "PBEsol": [-3.9, -6.4, 1.9, 0.8, -2.4, 19.2]}, "relaxation_volume_Å3": {"r²SCAN": -0.8, "HSE06": -1.0, "PBEsol": -2.0}, "relaxation_volume_with_the_Fermi_level_at_the_conduction_band_Å3": {"r²SCAN": -0.3, "HSE06": -0.6, "PBEsol": -1.4}}, "hop": {"largest_moves_between_its_ends": "N by (-1.0, 0.8, -0.2) Å and C by (1.0, -0.2, 0.1) Å", "barrier_eV": {"r²SCAN": 6.1, "HSE06": 6.16, "PBEsol": 5.55}, "migration_dipole_eV": {"r²SCAN": [11.4, 9.3, 18.3, 0.7, -2.9, 21.1], "HSE06": [11.6, 9.4, 19.1, 0.5, -2.5, 22.1], "PBEsol": [10.8, 8.3, 16.6, 0.8, -2.4, 19.2]}, "migration_volume_Å3": {"r²SCAN": 9.2, "HSE06": 9.3, "PBEsol": 8.6}, "slopes_of_the_barrier": {"meV_per_%_of_biaxial_strain": {"(0 0 1)": {"r²SCAN": -88, "HSE06": -82, "PBEsol": -74}, "(0 1 0)": {"r²SCAN": -238, "HSE06": -244, "PBEsol": -216}, "(1 0 0)": {"r²SCAN": -202, "HSE06": -208, "PBEsol": -174}}, "meV_per_%_of_strain_under_uniaxial_stress": {"[1 1 0]": {"r²SCAN": -245, "HSE06": -252, "PBEsol": -220}, "[1 -1 0]": {"r²SCAN": 151, "HSE06": 165, "PBEsol": 141}, "[1 0 -1]": {"r²SCAN": -153, "HSE06": -153, "PBEsol": -136}, "[0 1 1]": {"r²SCAN": -113, "HSE06": -114, "PBEsol": -100}, "[0 1 -1]": {"r²SCAN": -101, "HSE06": -105, "PBEsol": -84}, "[1 0 1]": {"r²SCAN": -99, "HSE06": -105, "PBEsol": -92}}}, "classical_rates_with_an_assumed_prefactor_of_1e13_per_s": {"at_400_°C": {"log10_of_hops_per_s": {"r²SCAN": -32.6, "HSE06": -33.1, "PBEsol": -28.6}, "factor_at_1_GPa_of_pressure": {"r²SCAN": 0.37, "HSE06": 0.37, "PBEsol": 0.4}, "range_of_the_methods_in_decades": 4.5}, "at_1000_°C": {"log10_of_hops_per_s": {"r²SCAN": -11.1, "HSE06": -11.4, "PBEsol": -9.0}, "factor_at_1_GPa_of_pressure": {"r²SCAN": 0.59, "HSE06": 0.59, "PBEsol": 0.61}, "range_of_the_methods_in_decades": 2.4}}}, "agreement_of_the_methods": "Each of the defect's volumes and slopes has 3 methods. Of the 14 that aren't close to zero, they agree on every sign, and their range is a median 13% of the largest size.", "series_in_r²SCAN": {"hydrostatic_pressure": {"volume_change_%": [-1.5, 0.0, 1.5], "pressure_GPa": [3.51, 0.0, -3.29], "lowest_form": {"mean_distance_from_N_to_its_1_nearest_C_Å": [1.577, 1.584, 1.59], "mean_distance_from_an_empty_site_of_Si_to_its_neighbours_less_any_that_has_left_its_site_Å": [2.042, 2.068, 2.092]}, "saddle": {"mean_distance_from_N_to_its_1_nearest_C_Å": [1.456, 1.457, 1.458], "mean_distance_from_an_empty_site_of_Si_to_its_neighbours_less_any_that_has_left_its_site_Å": [2.014, 2.039, 2.064]}, "barrier_eV": [6.292, 6.097, 5.902]}, "biaxial_strain_on_(0 0 1)_unless_another_is_named": {"strain_%": [-2.0, -1.0, 0.0, 1.0, 2.0], "stress_GPa": [-9.86, -4.76, 0.0, 4.44, 8.6], "volume_change_per_unit_strain": 1.35, "lowest_form": {"plane": ["(0 1 0)", "(0 1 0)", null, "(0 0 1)", "(0 0 1)"], "mean_distance_from_N_to_its_1_nearest_C_Å": [1.564, 1.574, 1.584, 1.581, 1.578], "mean_distance_from_an_empty_site_of_Si_to_its_neighbours_less_any_that_has_left_its_site_Å": [2.023, 2.045, 2.068, 2.091, 2.115]}, "saddle": {"plane": ["(0 0 1)", "(0 0 1)", null, "(0 1 0)", "(0 1 0)"], "mean_distance_from_N_to_its_1_nearest_C_Å": [1.452, 1.455, 1.457, 1.464, 1.47], "mean_distance_from_an_empty_site_of_Si_to_its_neighbours_less_any_that_has_left_its_site_Å": [1.996, 2.018, 2.039, 2.062, 2.084]}, "barrier_eV": [6.31, 6.21, 6.097, 5.918, 5.736]}, "uniaxial_stress_along_[1 1 0]_unless_another_is_named": {"strain_%": [-1.0, 0.0, 1.0], "stress_GPa": [-5.02, 0.0, 4.75], "volume_change_per_unit_strain": 0.72, "lowest_form": {"direction": ["[1 0 -1]", null, "[1 1 0]"], "mean_distance_from_N_to_its_1_nearest_C_Å": [1.572, 1.584, 1.587], "mean_distance_from_an_empty_site_of_Si_to_its_neighbours_less_any_that_has_left_its_site_Å": [2.055, 2.068, 2.08]}, "saddle": {"direction": ["[1 -1 0]", null, "[1 1 0]"], "mean_distance_from_N_to_its_1_nearest_C_Å": [1.458, 1.457, 1.46], "mean_distance_from_an_empty_site_of_Si_to_its_neighbours_less_any_that_has_left_its_site_Å": [2.021, 2.039, 2.044]}, "barrier_eV": [5.985, 6.097, 5.94]}}, "run_times": ["r²SCAN relaxation and search for lower states of the perfect supercell, in the DFT code (256 atoms): 160 s on 8 vCPUs (AMD EPYC).", "r²SCAN relaxation and search for lower states, in the DFT code (255 atoms): 832 s on 8 vCPUs (AMD EPYC).", "r²SCAN relaxations and searches for lower states under strain of the perfect supercell, in the DFT code, 6 runs (256 atoms): 246 to 801 s each on 8 vCPUs (AMD EPYC).", "r²SCAN relaxations and searches for lower states under strain, in the DFT code (255 atoms): 6,137 s on 8 vCPUs (Intel Xeon).", "r²SCAN saddle search and search for lower states, in the DFT code (255 atoms): 8,137 s on 8 vCPUs (Intel Xeon).", "r²SCAN saddle searches and searches for lower states under strain, in the DFT code (255 atoms): 9,360 s on 8 vCPUs (Intel Xeon).", "HSE06 relaxation and search for lower states of the perfect supercell, in the DFT code (256 atoms): 37 s on one H200.", "HSE06 relaxation and search for lower states, in the DFT code (255 atoms): 1,464 s on 16 vCPUs (AMD EPYC).", "HSE06 saddle search and search for lower states, in the DFT code (255 atoms): 4,712 s on 16 vCPUs (AMD EPYC 9755).", "PBEsol relaxation and search for lower states of the perfect supercell, in the DFT code (256 atoms): 87 s on 8 vCPUs (AMD EPYC).", "PBEsol relaxation and search for lower states, in the DFT code (255 atoms): 995 s on 8 vCPUs (Intel Xeon).", "PBEsol saddle search and search for lower states, in the DFT code (255 atoms): 413 s on 8 vCPUs (AMD EPYC)."]}